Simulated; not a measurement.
{"formula": "CuMgAuO4", "space_group": "Imma", "property": "spin–orbit splittings at the band edges", "method": {"name": "r²SCAN with spin–orbit coupling", "program": "dft", "known_error": "In our tests on 11 semiconductors with no atom heavier than tellurium, r²SCAN's split-off energies were typically 5% under the measured ones (in Carrier and Wei, arXiv:cond-mat/0403409), while its gaps are usually too narrow, and its spin splittings have had only one test against measurement (Sakano et al., arXiv:1205.3005)."}, "notes": ["The bands, and so the gap, were made self-consistent with spin–orbit coupling, with no atom moved.", "The crystal has an inversion, which with time reversal keeps every level twofold, so no band's spins are split.", "Coordinates of k are in the reciprocal axes of the conventional cell.", "The remaining notes are on the crystal's structure and ground state.", "r²SCAN binds monovalent Cu in oxides too weakly against divalent Cu and the metal, by about 0.1 eV for each Cu atom in our test against measurement. So it makes Cu₂O unstable against CuO and Cu, though the real one is stable.", "r²SCAN puts Cu's and Ag's filled d levels too high, so such a compound's gap is typically 0.8 to 1.5 eV too narrow, and can close."], "values": {"r²SCAN_gap_without_the_coupling_eV": 0.19, "r²SCAN_gap_with_the_coupling_eV": 0.14, "valence_top_at": "zone-boundary point k = (0.5, 0, 0.5)", "conduction_bottom_at": "near k = (0.43, 0.47, 0.01)", "valence_spin_splitting_meV": 0, "valence_spin_splitting_coefficient_α_eV_Å": 0, "conduction_spin_splitting_meV": 0, "conduction_spin_splitting_coefficient_α_eV_Å": 0}, "structure": {"cell": {"a": 5.453, "b": 5.789, "c": 11.821}, "sites": [["Cu", "4c", 0.25, 0.25, 0.25], ["Mg", "4e", 0, 0.25, 0.6434], ["Au", "4a", 0, 0, 0], ["O", "8h", 0, 0.0401, 0.2646], ["O", "8i", 0.2376, 0.25, 0.9671]], "relaxed_in": "r²SCAN", "starting_structure": "a calculated one from the Alexandria database"}, "ground_state": {"method": "r²SCAN", "program": "dft", "energy_above_hull_meV_per_atom": 93, "magnetic_order": "none"}, "notes_on_the_results": {"notes": ["Without the coupling, neither edge is a threefold level that lies clear of the other bands, so no split-off energy is given."]}, "run_times": {"this_property": ["r²SCAN+SOC single point with band energies (14 atoms, 75 k-points, with a search for the band edges over many further k-points): 16 s on 16 vCPUs (AMD EPYC)."]}}